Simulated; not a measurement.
{"formula": "Ta2Nb5Co6", "space_group": "R-3m", "property": "relaxed structure and formation energy", "method": {"name": "r²SCAN", "program": "dft", "known_error": "On magnetic metals in our tests, it missed measured formation enthalpies by 0.08 eV per atom and volumes by 2% on average. Its competing phases and elements may have used any of our builds. Put on one zero, their energies agreed within 0.13 meV per atom in nine of ten, but about one magnetic run in fifty ended in another state."}, "notes": ["A learned potential took the relaxation's first steps, and DFT finished it. No distortion of lower symmetry was looked for, except any that an order of spins or orbitals brings, so the crystal may be unstable against one.", "The values with spin–orbit coupling rest on a further run, with no atom moved and the spins started along c. All the others leave it out.", "The hull is built from a list of measured and predicted phases of these elements, in the same method. Most of those were relaxed by a learned potential and then loosely by DFT, which in a few left the potential's cell as it was.", "In our tests the cohesive energies of 22 transition metals missed by 0.4 eV per atom on average, and a compound carries its elements' errors in proportion.", "The states at the Fermi level are averaged over about 0.1 eV.", "A label such as Nb1 counts that element's sites, in the structure's order.", "The formation energy is relative to bcc Ta, bcc Nb and ferromagnetic fcc Co (lower in r²SCAN than its usual form).", "r²SCAN puts the magnetic metals Cr, Fe and Co too low in energy beside many of their compounds, so one that has been made can seem unstable, most of all where that element is among its competing phases. In our tests, the formation energies of CoSb, Co₂P, Zr₂Co, HfCo₂, FeGe, FeSi and Cr₃Si lay about 0.1 to 0.2 eV per atom above measured ones, but those of Pt's alloys with Cr or Fe (CrPt₃, FePt, FePt₃ and Fe₃Pt) lay about as far below.", "r²SCAN can give a metal moments that are too large, or that the real one lacks, and can choose the wrong order."], "caution": "Some of these results are doubtful; see the notes after them.", "structure": {"cell": {"a": 4.944, "c": 26.409}, "sites": [["Ta", "6c", 0, 0, 0.4496], ["Nb", "3a", 0, 0, 0], ["Nb", "6c", 0, 0, 0.1654], ["Nb", "6c", 0, 0, 0.3456], ["Co", "18h", 0.1628, 0.8372, 0.7454]], "relaxed_in": "r²SCAN", "before_relaxation": {"source": "a calculated one, made by putting other elements into a structure from the Materials Project or the Crystallography Open Database and relaxing it with the learned potential PET-OMat", "space_group": "R-3m", "cell": {"a": 4.948, "c": 26.53}, "sites": [["Ta", "6c", 0, 0, 0.4491], ["Nb", "3a", 0, 0, 0], ["Nb", "6c", 0, 0, 0.1658], ["Nb", "6c", 0, 0, 0.344], ["Co", "18h", 0.1633, 0.8367, 0.7453]]}}, "values": {"formation_energy_eV_per_atom": -0.097, "energy_above_hull_meV_per_atom": 48, "cohesive_energy_eV_per_atom": 5.98, "band_gap_eV": 0.0, "states_at_fermi_level_per_eV_per_atom": 0.9, "unenhanced_sommerfeld_coefficient_mJ_per_K2_per_mol_of_atoms": 2.13, "density_g_per_cm3": 10.51, "volume_Å3_per_atom": 14.34, "magnetic_order": "antiferromagnetic", "kind_of_order_is_decided_in_this_method": true, "net_moment_μB_per_formula_unit": 0.0, "formation_energy_with_spin_orbit_eV_per_atom": -0.1, "band_gap_with_spin_orbit_eV": 0.0, "states_at_fermi_level_with_spin_orbit_per_eV_per_atom": 0.9, "dimensions_of_bonding": 3, "is_polar": false, "nearest_neighbours_Å": {"Co–Co": 2.42, "Nb–Co": 2.54, "Ta–Co": 2.66, "Ta–Nb": 2.75}, "neighbours": {"Ta": "6 Co at 2.66 Å, 1 Ta at 2.66 Å and 7 Nb (1 at 2.75, 3 at 3.14 and 3 at 3.16 Å)", "Nb1": "6 Co at 2.54 Å and 6 Nb at 2.87 Å [icosahedron]", "Nb2": "6 Co (3 at 2.71 and 3 at 2.74 Å), 3 Nb at 2.86 Å and 6 Ta (3 at 3.14 and 3 at 3.16 Å)", "Nb3": "1 Ta at 2.75 Å, 9 Co (3 at 2.78 and 6 at 3.03 Å) and 6 Nb (3 at 2.87 and 3 at 2.93 Å)", "Co": "4 Co (2 at 2.42 and 2 at 2.53 Å), 6 Nb at 2.54 to 3.03 Å and 2 Ta at 2.66 Å [icosahedron]"}, "lowest_mixture_of_other_formulas": [{"formula": "NbCo", "space_group": "Pm-3m", "share_of_atoms": 0.462, "formation_energy_eV_per_atom": -0.127, "structure_is_from": "the Materials Project"}, {"formula": "TaCo", "space_group": "Pm-3m", "share_of_atoms": 0.308, "formation_energy_eV_per_atom": -0.207, "structure_is_from": "the Materials Project"}, {"formula": "Nb2Co", "space_group": "I4/mcm", "share_of_atoms": 0.231, "formation_energy_eV_per_atom": -0.094, "structure_is_by_analogy": true}], "energy_above_that_mixture_meV_per_atom": 48}, "notes_on_the_results": {"notes": ["Another structure of this formula, one from OQMD in space group R-3m too but with its atoms arranged differently, lies 9 meV per atom below the crystal. That structure has a formation energy of −0.105 eV per atom and 14.3 Å³ per atom, and is listed with 13 atoms in its primitive cell. On its own mesh of k-points, that structure's gap is zero in r²SCAN.", "In its magnetic order, a distortion strains the crystal by up to 1.7% and shifts atoms by up to 0.01 Å, which is averaged out in the structure that is given."]}, "run_times": {"relaxation_and_ground_state": ["The learned potential PET-OMat, first guess at the structure, which DFT may not use (13 atoms): 10 s on 4 vCPUs (AMD EPYC).", "r²SCAN single point, 3 runs (13 atoms): from 10 s (50 k-points, spin-polarised) to 22 s (256 k-points, spin-polarised, light settings) on 4 vCPUs, summing to 46 s.", "r²SCAN single point, 5 runs (spin-polarised): from 12 s (13 atoms, 500 k-points) to 2.6 min (26 atoms, 250 k-points) on 16 vCPUs (AMD EPYC), summing to 6.2 min.", "r²SCAN single point, 2 runs (26 atoms, 128 k-points, spin-polarised, light settings): 4 to 5 s each on one H100 GPU.", "r²SCAN relaxation, 2 runs (spin-polarised, 6 steps): 5 s (13 atoms, 256 k-points) and 9 s (26 atoms, 100 k-points) on one H100 GPU.", "r²SCAN relaxation (13 atoms, 256 k-points, 6 steps): 24 s on 4 vCPUs (AMD EPYC).", "r²SCAN single point, 2 runs (13 atoms, 256 k-points, light settings): 14 s and 37 s (spin-polarised) on 4 vCPUs (AMD EPYC).", "r²SCAN single point, 9 runs (spin-polarised): from 11 s to 58 s (both of those: 13 atoms, 256 k-points, light settings) on 16 vCPUs (AMD EPYC), summing to 4.2 min.", "r²SCAN relaxation, 2 runs (13 atoms, 256 k-points, spin-polarised, 6 steps): 36 to 70 s each on 16 vCPUs (AMD EPYC).", "r²SCAN single point with band energies (13 atoms, 500 k-points, bands at 339 k-points, spin-polarised): 1.7 min on 16 vCPUs (AMD EPYC).", "r²SCAN single point with density of states (13 atoms, 108 k-points, 864-point k-mesh for the density of states, spin-polarised): 46 s on 16 vCPUs (AMD EPYC).", "r²SCAN+SOC single point with density of states (13 atoms, 108 k-points, 864-point k-mesh for the density of states): 91 s on 16 vCPUs (AMD EPYC).", "Together these used 4.5 vCPU-hours and 23 s of an H100."]}}